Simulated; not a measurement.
{"formula": "Dy3ReO7", "space_group": "C222_1", "property": "effective masses", "method": {"name": "r²SCAN without spin–orbit coupling or phonons, as the bare bands' conductivity masses, averaged over each edge's carriers at 300 K", "program": "Our DFT code and BoltzTraP2 26.3.1", "known_error": "We have no test on magnets or on bands as narrow as its electrons' and holes', whose masses depend strongly on the functional, and whose real carriers often hop as small polarons."}, "notes": ["A carrier's mass is the harmonic mean over directions.", "The distance to the next band is the least at one k-point, among the states within 0.1 eV of the edge.", "Spin–orbit coupling on its heavy atoms can change the masses markedly.", "Real 4f levels, which are left out, can lie within the gap, and then take the place of a band edge.", "The moments are held in their order, which a real crystal may have lost at 300 K. Another order, even of nearly the same energy, can halve or double a heavy mass.", "Values are capped at 50 mₑ. A heavier mass is only rough, and the interpolation's noise can make it far too light.", "Coordinates of k are in the reciprocal axes of the conventional cell.", "The remaining notes are on the crystal's structure and ground state.", "Dy is calculated as trivalent, with its 4f electrons held in the core, so their moment and levels are left out. Its PAW file is pslibrary's, regenerated with an added f projector that was set by agreement with VASP.", "r²SCAN can choose the wrong magnetic order, or give one to a crystal that really has none."], "caution": "Some of these results are doubtful; see the notes after them.", "structure": {"cell": {"a": 7.481, "b": 10.454, "c": 7.38}, "sites": [["Dy", "4a", 0.0397, 0, 0], ["Dy", "8c", 0.2316, 0.2681, 0.7576], ["Re", "4a", 0.5021, 0, 0], ["O", "4b", 0, 0.1302, 0.25], ["O", "4b", 0, 0.574, 0.25], ["O", "4b", 0, 0.8635, 0.25], ["O", "8c", 0.174, 0.3703, 0.0391], ["O", "8c", 0.2034, 0.378, 0.4764]], "relaxed_in": "r²SCAN", "starting_structure": "a calculated one from the Materials Project"}, "values": {"electron_mass_mₑ": 3.7, "electron_masses_by_direction_mₑ": {"along a": 1.4, "along b": 15, "along c": "over 50"}, "electron_density_of_states_mass_mₑ": 5.4, "effective_density_of_conduction_states_at_300_K_per_cm3": 3.1e+20, "conduction_bottom_at": "Γ", "distance_to_the_next_conduction_band_of_its_spin_eV": 0.63, "hole_mass_mₑ": 3.1, "hole_masses_by_direction_mₑ": {"along c": 1.6, "along b": 4.6, "along a": 7.8}, "hole_density_of_states_mass_mₑ": 3.4, "effective_density_of_valence_states_at_300_K_per_cm3": 1.6e+20, "valence_top_at": "zone-boundary point k = (0, 0, 0.5)", "distance_to_the_next_valence_band_of_its_spin_eV": 0.18}, "ground_state": {"method": "r²SCAN", "program": "our DFT code", "energy_above_hull_meV_per_atom": 25, "magnetic_order_without_4f_moments": "antiferromagnetic"}, "notes_on_the_results": {"notes": ["Electrons, whose edge lies at Γ: 1.36 mₑ along a, 14.6 along b and 52 along c, with a harmonic mean of 3.65. Their density-of-states mass, with all bands and valleys, is 5.37 mₑ. At the edge's own wavevector, the next band of its spin lies 0.69 eV higher. Among the states within 0.1 eV of the edge, that vertical distance falls to about 0.63 eV.", "The gap of these bands, 0.57 eV, is well under HSE06's, 1.84, but HSE06 can overstate the gaps of such compounds, so either may be the nearer.", "The real crystal may be a metal, without these band edges.", "The remaining notes are on the crystal's structure and ground state.", "Learned potentials relaxed some other structures of this formula and put them higher, and DFT didn't calculate them, so one may still be lower.", "Without a U, the gap in r²SCAN of a compound with moments on an open d shell can be several times too narrow.", "The ground state leaves out spin–orbit coupling, which is strong on Re, and can change or remove the moments, and with them the order and any gap."]}, "run_times": {"this_property": ["Our DFT code, r²SCAN single point with band energies, 5 runs (22 atoms, 128 k-points, spin-polarised): from 37 s (bands at 59 k-points) to 1.9 min (bands at 320 k-points) on 16 vCPUs (AMD EPYC), summing to 6.8 min.", "BoltzTraP2, band interpolation and Boltzmann transport (22 atoms, 6 bands, 571 irreducible k-points): 6 s on 4 vCPUs (AMD EPYC).", "Together these used 1.8 vCPU-hours."]}}